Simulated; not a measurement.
{"formula": "PtIn3", "space_group": "Cmcm", "property": "orbital make-up of the electronic states", "method": {"name": "r²SCAN, with Löwdin's projections of the states", "program": "our DFT code", "known_error": "In our tests on 61 crystals, our DFT code and VASP agreed within 0.05 eV on a centre and 1 point on a share nine times in ten, but another choice of orbitals often changes a share by 10 to 60% of itself, and typically moves a centre by 0.1 eV, or by 0.3 for an early metal's d and 0.7 for a metal's p."}, "notes": ["Our DFT code projects the states on free atoms' orbitals, made orthogonal by Löwdin's method, and our own script averages over energy, so counts and shares are approximate.", "A shell's centre is the mean energy of the middle 80% of its filled states, over all its element's atoms, and its marks are the means around their 10% and 90% points. Its count includes its share of the bonds, so a formally empty shell has one too.", "Energies are from the Fermi level, and states are counted down to −12 eV, or −17 for In 5s and In 5p. A shell may have gaps between its marks, so its centre is a mean and needn't be a level. Weight in a distant band can pull a mark far out, and the centre too.", "Densities of states are of both spins, and are converged to about 5%, except beside narrow peaks and in dips. Those at the Fermi level are averaged over about 0.1 eV, so beside a steep edge they take in its tail.", "The rest of the states lies in shells that aren't named, such as most elements' outer s, or in no orbital, as between the atoms. Most metals' empty p shells aren't projected on, so their neighbours' counts and shares take in part of that weight.", "These states are calculated without spin–orbit coupling, which would split In 5p and Pt 5d."], "values": {"filled_shells": {"Pt 5d": {"electrons_per_atom": 9.0, "centre_eV": -3.68, "lower_mark_eV": -5.2, "upper_mark_eV": -2.2}, "In 5s": {"electrons_per_atom": 1.1, "centre_eV": -5.54, "lower_mark_eV": -9.1, "upper_mark_eV": -1.3}, "In 5p": {"electrons_per_atom": 1.9, "centre_eV": -3.87, "lower_mark_eV": -8.2, "upper_mark_eV": -0.7}}, "states_at_the_fermi_level_per_eV_per_atom": 0.24, "mean_states_per_eV_per_atom_in_ranges_from_the_fermi_level": {"−1.5 to 0 eV": 0.35, "−0.3 to 0 eV": 0.31, "0 to 0.3 eV": 0.23, "0 to 1.5 eV": 0.34}, "shares_at_the_fermi_level_percent": {"In 5p": 59, "In 5s": 20, "Pt 5d": 13, "the rest": 8}, "states_at_the_fermi_level_per_eV_per_atom_of_its_element": {"Pt 5d": 0.13, "In 5s": 0.064, "In 5p": 0.19}}, "structure": {"cell": {"a": 4.077, "b": 9.732, "c": 8.695}, "sites": [["Pt", "4c", 0, 0.2196, 0.25], ["In", "4c", 0, 0.9316, 0.25], ["In", "8f", 0, 0.359, 0.5465]], "relaxed_in": "r²SCAN", "starting_structure": "a calculated one from the Alexandria database"}, "ground_state": {"method": "r²SCAN", "program": "our DFT code", "energy_above_hull_meV_per_atom": 51, "magnetic_order": "none"}, "notes_on_the_results": {"notes": ["Within 1.5 eV of the Fermi level the density of states, per eV and atom and averaged over about 0.1 eV, is highest (0.46) at +1.20 eV. Within 1.5 eV of the Fermi level it is lowest (0.23) at +0.15 eV.", "The remaining notes are on the crystal's structure and ground state.", "The crystal's relaxation began in space group P2_1/m with 8 atoms in the primitive cell, and ended within 0.03 Å of the higher symmetry of space group Cmcm."]}, "run_times": {"this_property": ["Our DFT code, r²SCAN single point with density of states (8 atoms, 280 k-points, 2,016-point k-mesh for the density of states): 37 s on 16 vCPUs (AMD EPYC)."]}}